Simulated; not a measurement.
{"formula": "Ca2Rh5B4", "space_group": "Fmmm", "property": "electron–phonon coupling and superconductivity", "method": {"name": "Harmonic phonons and their coupling to the electrons by linear response in r²SCAN, without spin–orbit coupling, and then the isotropic Eliashberg equations, with an assumed μ* of 0.13, the conventional value (arXiv:cond-mat/9604124), which we take at the phonons' root mean square energy", "program": "dft", "known_error": "In our tests on 39 superconductors it gave 0.3 to 5.5 times the measured transition temperature, and typically 1.3 times, on 20 its λ was typically 1.5 times the value inferred from experiment, and a few metals that hardly superconduct, or don't, got transitions of up to 12 K."}, "notes": ["The mesh of phonons stands for a supercell 11 Å wide. The electrons' smearing of 0.4 eV, with which the phonons were calculated, can hide a weak charge-density wave. For the sums over the Fermi surface, the phonons and their coupling were interpolated onto a much denser mesh.", "With an eighth of the points on the mesh for the Fermi surface, λ comes out within 1%, and the transition within 0.1 K. The full mesh's density of states is within 3% of the converged one. The phonons' own mesh wasn't refined. At q = (0, 0, 1), q = (0, 1, 1), q = (0.5, 0.5, 0.5) and q = (0.5, 0.5, 1.5) in the reciprocal axes of the cell that is given, where a distortion would double the primitive cell, the phonons are merely interpolated, so an instability there could be missed.", "Our own script gets the gap at 0 K, which is Δ and not 2Δ, from the isotropic transition by Mitrović's fit, the coherence length from that gap, and the penetration depth from λ and the plasma energy, as means over directions for a crystal without defects."], "caution": "Some of these results are doubtful; see the notes after them.", "values": {"electron_phonon_coupling_lambda": 0.7, "lambda_by_the_element_that_moves": {"Ca": 0.11, "Rh": 0.32, "B": 0.26}, "three_lowest_branches_share_of_lambda_percent": 13, "most_strongly_coupled_share_of_the_zone_that_gives_half_of_lambda_percent": 42, "superconducting_temperature_K": 7.5, "superconducting_temperature_at_other_mu_star_K": {"0.10": 10, "0.16": 5.3}, "superconducting_temperature_anisotropic_K": 10, "superconducting_temperature_by_mcmillans_formula_K": 8.5, "superconducting_temperature_by_allen_and_dynes_formula_K": 8.8, "superconducting_gap_meV": 1.2, "gap_spread_percent": 95, "london_penetration_depth_nm": 73, "coherence_length_nm": 42, "sommerfeld_coefficient_with_phonon_enhancement_mJ_per_K2_per_mol_of_formula_units": 18, "states_of_both_spins_at_fermi_level_per_eV_per_atom": 0.41, "plasma_energy_eV": 3.5, "root_mean_square_fermi_speed_1e6_m_per_s": 0.4, "coupling_weighted_logarithmic_mean_phonon_energy_meV": 27, "coupling_weighted_root_mean_square_phonon_energy_meV": 38, "lambda_times_mean_square_phonon_energy_meV2": 1000, "phonon_energy_below_which_half_of_lambda_lies_meV": 26, "highest_phonon_energy_meV": 90}, "structure": {"cell": {"a": 5.471, "b": 9.772, "c": 11.2}, "sites": [["Ca", "8i", 0, 0, 0.3574], ["Rh", "4a", 0, 0, 0], ["Rh", "8e", 0.25, 0.25, 0], ["Rh", "8f", 0.25, 0.25, 0.25], ["B", "16m", 0, 0.1612, 0.1303]], "relaxed_in": "r²SCAN", "starting_structure": "a measured one from the Crystallography Open Database"}, "ground_state": {"method": "r²SCAN", "program": "dft", "energy_above_hull_meV_per_atom": 4, "magnetic_order": "none"}, "notes_on_the_results": {"notes": ["The density of states is averaged over much less than 0.1 eV, and a mean over that range differs from it.", "The anisotropic transition temperature is from equations that let the gap vary over the Fermi surface, and follow the density of states away from the Fermi level. At a quarter of that temperature, the middle 90% of the states at the Fermi level have gaps of 0.62 to 2.02 meV, a spread of 95% of their mean.", "The Fermi level lies on a narrow peak, where the density of states is 31% above its mean over about 0.2 eV either way. The smeared phonons don't feel that peak, and scattering would wash it out, so λ may be too high."]}, "run_times": {"this_property": ["r²SCAN single point (11 atoms, 60 k-points): 7 s on 4 vCPUs (Intel Xeon).", "r²SCAN single point (11 atoms, 9×9×9 k-mesh): 13 s on 16 vCPUs (Intel Xeon).", "r²SCAN relaxation (11 atoms, 256 k-points, 3 steps): 12 s on 16 vCPUs (Intel Xeon).", "r²SCAN DFPT electron–phonon coupling with its ground state, Boltzmann resistivity and Eliashberg equations (11 atoms, 324 k-points, 12-point q-mesh, 6,144-point fine k- and q-mesh): 2.6 h on 60 vCPUs (Intel Xeon).", "Together these used 156 vCPU-hours."]}}